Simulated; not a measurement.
{"formula": "TaW7", "space_group": "P4/mmm", "property": "dilute substitutional solute", "of": {"solute": "Cu"}, "method": {"name": "r²SCAN supercell, relaxed in a fixed cell and corrected for its strain", "program": "dft", "known_error": "In pure non-magnetic metals, plain r²SCAN missed 22 measured heats of solution by 0.13 eV on average and up to 0.5, 32 changes of volume by 0.6 Å³ and up to 3.8, with transition metals' the worst, and 18 bindings with a vacancy by 0.07 eV and up to 0.2, and all three heats at saturation were 0.3 to 0.7 eV too high; no compound was checked."}, "notes": ["One atom of Cu took the place of one of W or Ta in a supercell of 64 atoms that repeats every 11.0 Å, and the atoms were relaxed in the fixed cell. Each of five unlike sites was calculated.", "An element's sites are numbered in the order in which the structure lists them.", "The values leave out spin–orbit coupling."], "values": {"replaces": "W", "site": ["W", "4i", 0, 0.5, 0.2524], "heat_of_solution_from_its_element_eV": 1.83, "chemical_potential_of_the_replaced_atom_for_that_heat_from_its_element_eV": 0.0, "heat_of_solution_at_saturation_eV": 1.83, "change_of_volume_Å3_per_solute_atom": -2.8}, "structure": {"cell": {"a": 4.498, "c": 6.374}, "sites": [["Ta", "1a", 0, 0, 0], ["W", "1b", 0, 0, 0.5], ["W", "1c", 0.5, 0.5, 0], ["W", "1d", 0.5, 0.5, 0.5], ["W", "4i", 0, 0.5, 0.2524]], "relaxed_in": "r²SCAN", "starting_structure": "a calculated one from the Open Quantum Materials Database"}, "ground_state": {"method": "r²SCAN", "program": "dft", "energy_above_hull_meV_per_atom": 2, "magnetic_order": "none"}, "notes_on_the_results": {"notes": ["Its heat of solution on W4 is 1.83 eV, counted from fcc Cu (space group Fm-3m). That is for the growth of the host that favours the solute most, with a chemical potential, counted from the element at 0 K, of 0.00 eV for W, in equilibrium with elemental W. The heat would be 1.88 eV on Ta, 2.02 eV on W3, 2.23 eV on W2 and 2.41 eV on W1, in the growth that favours each. None of the compounds of Cu that were calculated would form first in that growth, so the heat at saturation is the same. The higher the heat at saturation, the less dissolves.", "With the Cu on W4, relaxing moves the nearest atoms: 12 W by 0.01 Å inwards on average; 2 Ta by 0.03 Å inwards. The Cu ends 0.03 Å off the site, and as nearest neighbours has 12 W at 2.72 to 3.24 Å and 2 Ta at 2.75 Å. By the cell's stress and the host's bulk modulus, each atom of Cu would shrink the crystal by 2.8 Å³, or 18% of a mean atom's volume. The Cu has next to no moment.", "On Ta the Cu would change the volume by −4.6 Å³, and has 14 W at 2.75 to 3.16 Å. On W3 it would change the volume by −2.8 Å³, and has 14 W at 2.74 to 3.15 Å. On W2 it would change the volume by −2.8 Å³, and has 10 W at 2.77 to 3.16 Å and 4 Ta at 3.14 Å. On W1 it would change the volume by −2.7 Å³, and has 12 W at 2.74 to 3.15 Å and 2 Ta at 3.16 Å.", "No site between the atoms was calculated. Each cell was relaxed again after the Cu had been pushed 0.3 Å off its place, so that no symmetry could hold it. That gained no more than 0.02 eV. A lower form may still have been missed. Zero-point motion and the entropy of vibrations are left out."]}, "run_times": {"this_property": ["Choice of a supercell: 4 s on 16 vCPUs (AMD EPYC).", "r²SCAN single point (8 atoms, 1,536 k-points): 15 s on 4 vCPUs (AMD EPYC 9R45).", "r²SCAN single point, 2 runs (8 atoms, 1,536 k-points): 27 to 29 s each on 4 vCPUs.", "r²SCAN single point, 10 runs (64 atoms): from 26 s (3×3×3 k-mesh, spin-polarised) to 3.3 min (192 k-points) on 16 vCPUs, summing to 14 min.", "r²SCAN relaxation in a fixed cell, 15 runs (64 atoms, 3×3×3 k-mesh): from 29 s (4 steps) to 2.4 min (5 steps) on 16 vCPUs (AMD EPYC), summing to 17 min.", "Together these used 8.3 vCPU-hours.", "Its runs, timed or not, include those on the perfect crystal, but not any shared ones behind its elements' energies and its competing phases."]}}